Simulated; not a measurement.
{"formula": "C5H18CeClO10", "space_group": "P-1", "property": "magnetic ground state among collinear orders", "method": {"name": "r²SCAN+rVV10", "program": "dft", "known_error": "On compounds of Ce, Yb and the actinides in our tests, it told rightly whether a magnet has a net moment or is an antiferromagnet in 29 of 41, and gave moments to 30 of 43 that have no magnetic order."}, "notes": ["The moments are spins alone, and a site's is that within a sphere whose radius is about 0.4 of its atom's shortest bond.", "r²SCAN leaves the 4f electron of trivalent Ce at the Fermi level, which can make an insulator a metal. A partly filled 4f shell has several states in r²SCAN, and a calculation can end in one that is up to 0.1 eV per atom above the lowest.", "The moment on Ce is the spin alone, without the orbital moment, which opposes the spin and is usually larger."], "caution": "Some of these results are doubtful; see the notes after them.", "values": {"magnetic_order": "ferromagnetic", "kind_of_order_is_decided_in_this_method": false, "net_moment_μB_per_formula_unit": 1.0, "magnetisation_T": 0.037, "site_moments_μB": {"Ce": 0.95}, "list_of_orders": [{"order": "spins opposed in none of the Ce–Ce pairs at 4.09 Å, all at 6.52 Å, none at 7.81 Å and all at 7.84 Å", "energy_meV_per_magnetic_atom": -0.6}, {"order": "spins opposed in none of the Ce–Ce pairs at 4.09 Å, all at 6.52 Å, none at 7.81 Å and none at 7.84 Å", "energy_meV_per_magnetic_atom": -0.2}, {"order": "spins opposed in none of the Ce–Ce pairs at 4.09 Å, none at 6.52 Å, none at 7.81 Å and all at 7.84 Å", "energy_meV_per_magnetic_atom": -0.2}, {"order": "spins opposed in none of the Ce–Ce pairs at 4.09 Å, none at 6.52 Å, all at 7.81 Å and all at 7.84 Å", "energy_meV_per_magnetic_atom": -0.2}, {"order": "parallel spins", "energy_meV_per_magnetic_atom": 0}, {"order": "spins opposed in all of the Ce–Ce pairs at 4.09 Å, none at 6.52 Å, all at 7.81 Å and all at 7.84 Å", "energy_meV_per_magnetic_atom": 0.0}]}, "structure": {"cell": {"a": 7.839, "b": 8.603, "c": 10.346, "alpha": 110.27, "beta": 95.92, "gamma": 103.27}, "sites": [["Ce", "2i", 0.0247, 0.0732, 0.2128], ["H", "2i", 0.0274, 0.4997, 0.2669], ["H", "2i", 0.0447, 0.2421, 0.6987], ["H", "2i", 0.0213, 0.338, 0.5147], ["H", "2i", 0.1189, 0.4399, 0.9174], ["H", "2i", 0.1976, 0.6601, 0.3328], ["H", "2i", 0.2063, 0.4197, 0.4865], ["H", "2i", 0.2313, 0.2029, 0.6898], ["H", "2i", 0.2658, 0.5786, 0.0796], ["H", "2i", 0.3001, 0.7887, 0.6592], ["H", "2i", 0.3183, 0.9383, 0.3252], ["H", "2i", 0.3347, 0.0996, 0.4595], ["H", "2i", 0.3454, 0.9843, 0.6837], ["H", "2i", 0.3179, 0.5608, 0.7857], ["H", "2i", 0.4293, 0.6495, 0.4999], ["H", "2i", 0.433, 0.4777, 0.8876], ["H", "2i", 0.4493, 0.2175, 0.9209], ["H", "2i", 0.486, 0.6355, 0.6441], ["H", "2i", 0.4466, 0.8582, 0.9655], ["C", "2i", 0.1272, 0.7059, 0.9794], ["C", "2i", 0.2169, 0.566, 0.9727], ["C", "2i", 0.3277, 0.213, 0.0932], ["C", "2i", 0.3707, 0.5805, 0.8939], ["C", "2i", 0.4919, 0.2437, 0.0322], ["O", "2i", 0.0564, 0.7048, 0.8622], ["O", "2i", 0.0711, 0.6218, 0.3335], ["O", "2i", 0.0998, 0.3196, 0.4462], ["O", "2i", 0.1159, 0.1669, 0.7136], ["O", "2i", 0.1304, 0.8164, 0.0972], ["O", "2i", 0.1868, 0.0996, 0.0116], ["O", "2i", 0.2666, 0.8954, 0.7051], ["O", "2i", 0.2697, 0.0354, 0.3625], ["O", "2i", 0.3284, 0.2886, 0.2216], ["O", "2i", 0.381, 0.6157, 0.5725], ["Cl", "2i", 0.4922, 0.7684, 0.3431]], "relaxed_in": "r²SCAN+rVV10", "starting_structure": "a measured one from the Crystallography Open Database"}, "ground_state": {"method": "r²SCAN+rVV10", "program": "dft", "energy_above_hull_meV_per_atom": 47}, "notes_on_the_results": {"notes": ["By their coarse meshes of k-points, the list's energies can be several meV off.", "The lowest orders that were compared lie within 1 meV per magnetic atom of each other, so in this method the crystal would order only below about 10 K, if at all, unless other pairs of spins couple more strongly.", "The magnetic order is undecided, since the lowest states are too close to rank with confidence. One of them has opposed spins and no net moment, and the values are for another.", "This is the lowest state found from 17 collinear starts. The list's distances and energies, per Ce, are from rougher runs with fewer k-points, on the structure relaxed from parallel spins. With the full k-points, and relaxed only where that promised a gain, the best other state lies within 0.1 meV per Ce of it. The list leaves out further states, from −0.2 up.", "Beside the open 4f shell of trivalent Ce, the gap in r²SCAN+rVV10 usually opens at the 4f levels, and one of this size was typically a third of HSE06's in our tests."]}}